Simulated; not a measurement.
{"formula": "Y10Si6B", "space_group": "P-31m", "property": "magnetic ground state among collinear orders", "method": {"name": "r²SCAN", "program": "dft", "known_error": "On metals with no moment on V to Ni or in an f shell in our tests, it told rightly whether a magnet has a net moment or is an antiferromagnet in 4 of 7, gave moments to 7 of 18 that have no magnetic order, and made weak magnets' moments several times too large. Its competing phases and elements may have used any of our builds. Put on one zero, their energies agreed within 0.13 meV per atom in nine of ten, but about one magnetic run in fifty ended in another state."}, "notes": ["The moments are spins alone, and a site's is that within a sphere whose radius is about 0.4 of its atom's shortest bond.", "The polarisation is averaged over about 0.1 eV."], "caution": "Some of these results are doubtful; see the notes after them.", "structure": {"cell": {"a": 8.513, "c": 6.448}, "sites": [["Y", "2c", "1/3", "2/3", 0], ["Y", "2d", "1/3", "2/3", 0.5], ["Y", "6k", 0.2433, 0, 0.2314], ["Si", "6k", 0.3957, 0, 0.7527], ["B", "1a", 0, 0, 0]], "relaxed_in": "r²SCAN", "starting_structure": "a calculated one from the Materials Project"}, "values": {"magnetic_order": "ferromagnetic", "kind_of_order_is_decided_in_this_method": false, "net_moment_μB_per_formula_unit": 0.52, "magnetisation_T": 0.015, "site_moments_μB": {"B": -0.06}, "spin_polarisation_at_fermi_level_percent": 21, "list_of_orders": [{"order": "parallel spins", "energy_meV_per_magnetic_atom": 0}, {"order": "no moments", "energy_meV_per_magnetic_atom": 9.7}]}, "ground_state": {"method": "r²SCAN", "program": "dft", "energy_above_hull_meV_per_atom": 65}, "notes_on_the_results": {"notes": ["By their coarse meshes of k-points, the list's energies can be several meV off.", "The magnetic order is undecided, since no order with opposed spins was tried. The values are for parallel spins. DFT often gives a metal weak moments that the real one lacks, so this one's may not be real.", "This is the lowest state found from two collinear starts. The list's distances and energies, per B, are from rougher runs with fewer k-points, on the structure relaxed from parallel spins. With the two compared states relaxed and with the full k-points, the best other state lies 7.9 meV per B higher. Most of the moment lies outside the spheres of the atoms that count as magnetic, so these energies aren't couplings between those atoms' spins."]}}